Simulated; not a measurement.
{"material": "amorphous SiO₂/largely crystalline HfO₂ with an oxide layer of Th", "family": "dipole layers between amorphous silica and largely crystalline hafnia", "design": {"dopant": "Th", "codopant": null, "share": 50}, "added_cations_1e14_per_cm2": {"Th": 7.26}, "method": "Learned potentials made this structure. NEP89 quenched the two films, and PET-MAD relaxed them, and then, with every mass set to 25 u, melted the middle of the stack at 5000 K, held it at 3200 K for 4.5 ps, cooled it to 1400 K in 9 ps and then to 100 K, and relaxed it. r²SCAN at 500 eV (PAW, Γ point, dipole correction) then relaxed it for up to 12 steps, towards 0.12 eV/Å. Atoms tagged 0 stayed where the potentials put them, and those tagged 2 moved as one body. The undoped stacks' and crystalline oxides' values were calculated beforehand in the DFT code, with the same PAW files. A threshold shift is the vacuum step of a blank, which is the same stack with a layer of HfO₂, less this stack's.", "check_against_measurements": "This method missed its check: for six elements, differences between mean shifts were 0.32 V off, where 0.25 was allowed and predicting no change gives 0.44. That supports a large change's direction, and not its size. The other quantities are unchecked. No measured shift was compared for Th.", "limits": "There is no silicon channel, gate metal or fixed charge, and the layer was put at the interface by hand. The potentials have no explicit long-range electrostatics. PET-MAD's energies favour large dipoles more than r²SCAN's do, so it probably exaggerates differences between layers. The slab's free faces can set its gap. The melt's height is fixed by an assumed volume for each oxide, which the added thickness mostly repeats.", "note": "This is one small glass. Its step scatters from glass to glass by 0.6 to 1.2 V, depending on the layer, so only the mean of many is a prediction. A state's shares are as the DFT code divides it among the atoms, and another division would give other shares.", "zero_of_the_shifts": "The blank only adds HfO₂ to HfO₂, which should shift nothing, yet its vacuum step lies 0.26 ± 0.05 V from that of the stack with no layer, for an unknown cause. So the zero of these shifts is unsure by about that much, and those from the blank were mostly more negative than the measured ones.", "threshold_shift_of_all_cells_V": {"mean": -0.469, "standard_error": 0.066, "cells": 127, "mean_from_the_stack_with_no_layer": -0.197}, "r2SCAN": {"vacuum_step_hafnia_less_silica_eV": -1.575, "slab_gap_eV": 3.877, "highest_filled_state_shares": {"O": 0.93, "Si": 0.01, "Hf": 0.01, "Th": 0.06}, "lowest_empty_state_shares": {"O": 0.39, "Si": 0.0, "Hf": 0.6, "Th": 0.0}, "threshold_shift_V": -0.043, "largest_force_left_eV_per_angstrom": 0.118, "dopants": {"Th": {"effective_coordination_number": 5.66, "oxygen_bond_angstrom": 2.342, "share_of_its_oxygens_on_Si": 0.38, "share_of_its_oxygens_on_Hf": 0.48}}, "Si_O_Si_bridges": 43, "oxygens_on_one_Si": 10, "O_O_bonds": 0}, "structure_from_the_learned_potentials": {"cell_angstrom": [10.5, 10.5, 29.0], "elements": "O O O O Si O Si O O O O O Si O O Si Si Si O Si Si O O O Si O Si O O Si O O O Si O O O O O Si Si O O Si O O O O O Si Si O O O O O O Si Si O Si O O O Si Si O O Si O O Si O O Hf Hf O O O O O O O O O Hf Hf O Hf O Hf Hf Hf Hf O O Hf O Hf O O O O O O O O Hf Hf O Hf Hf Hf O O O Hf O O O O O O Hf O Hf O O O O O O Hf Hf O O O Hf O O O O Hf Hf O Th O O O Th O O O O Th Th Th O Th Th O O O O O Th O O", "tags": "101100001101111010111001000011101101111100010001011101000000111001010010112112121122211212111222212212111212222211222221211211111212212111122212111111111111111111111111", "positions_angstrom": [[4.379, 8.739, 9.416], [8.443, 6.073, 7.551], [7.815, 1.756, 16.442], [5.422, 10.143, 11.598], [9.724, 2.888, 8.032], [2.887, 0.908, 7.737], [4.263, 3.494, 6.704], [10.034, 6.24, 5.541], [0.942, 9.352, 9.722], [2.441, 7.323, 10.309], [4.219, 4.968, 6.038], [9.045, 6.158, 10.325], [3.498, 1.81, 8.964], [6.634, 5.125, 11.838], [2.251, 3.778, 12.42], [7.697, 0.242, 5.562], [1.709, 10.392, 13.383], [8.454, 5.959, 5.918], [8.906, 0.404, 11.435], [1.886, 2.382, 11.69], [5.732, 6.461, 11.61], [3.634, 6.554, 7.899], [2.22, 6.694, 5.735], [5.017, 9.919, 14.085], [1.938, 1.7, 6.65], [7.77, 4.581, 5.328], [6.352, 8.117, 5.822], [4.83, 7.526, 5.677], [7.444, 4.316, 9.472], [5.238, 9.982, 10.009], [8.448, 3.059, 11.547], [3.028, 2.708, 5.948], [8.921, 8.81, 8.763], [8.698, 5.29, 9.0], [8.655, 2.882, 6.845], [9.319, 1.907, 9.269], [0.268, 0.321, 13.969], [5.896, 2.71, 11.337], [0.307, 2.149, 11.55], [9.343, 1.834, 10.886], [7.491, 9.409, 8.205], [9.236, 10.458, 5.118], [0.541, 7.594, 7.636], [1.432, 8.411, 10.951], [6.641, 9.567, 5.09], [3.904, 3.24, 8.297], [10.012, 4.357, 8.667], [6.776, 9.887, 9.535], [6.643, 8.289, 7.404], [3.822, 7.195, 9.418], [7.04, 3.79, 11.015], [0.152, 5.254, 12.251], [7.672, 0.173, 7.196], [0.082, 7.783, 11.512], [0.144, 10.117, 7.403], [0.609, 8.67, 5.235], [5.844, 3.1, 6.534], [0.024, 8.908, 8.484], [0.727, 7.261, 6.035], [7.322, 1.73, 5.01], [9.689, 6.463, 11.81], [2.506, 1.22, 12.73], [2.576, 2.164, 10.254], [1.306, 0.767, 5.478], [0.179, 10.134, 5.773], [1.217, 4.705, 13.36], [0.671, 2.4, 7.451], [8.792, 6.99, 13.045], [3.73, 6.478, 6.302], [7.495, 7.1, 5.276], [4.696, 0.889, 9.464], [7.357, 3.101, 5.916], [10.192, 5.159, 20.327], [7.668, 5.561, 16.834], [7.357, 7.031, 23.562], [1.084, 3.499, 19.715], [7.747, 8.702, 17.068], [8.505, 1.781, 23.99], [4.91, 5.212, 20.399], [8.831, 3.532, 22.177], [7.866, 3.282, 18.769], [10.193, 8.938, 20.385], [3.255, 5.277, 23.988], [0.857, 3.528, 21.984], [0.818, 8.78, 23.943], [1.106, 0.006, 19.802], [9.118, 1.791, 18.03], [8.506, 8.779, 23.99], [6.18, 3.722, 19.822], [6.106, 3.533, 21.977], [0.875, 10.345, 16.213], [3.676, 1.765, 18.552], [0.773, 7.03, 19.877], [7.357, 3.531, 23.564], [3.261, 8.784, 23.986], [6.065, 8.782, 23.931], [4.697, 8.783, 22.457], [2.479, 7.574, 16.75], [9.949, 8.781, 22.468], [3.26, 1.781, 23.986], [7.598, 3.81, 14.521], [3.576, 3.531, 22.169], [7.524, 8.786, 14.514], [10.305, 8.756, 16.029], [2.369, 1.68, 20.067], [3.581, 7.032, 22.177], [5.132, 3.244, 18.154], [4.696, 1.783, 22.456], [7.36, 0.03, 23.563], [0.816, 1.782, 23.945], [9.948, 1.782, 22.469], [2.11, 3.53, 23.567], [6.112, 10.376, 19.888], [7.273, 0.87, 13.704], [8.829, 7.034, 22.172], [6.06, 5.282, 23.934], [2.11, 7.031, 23.568], [6.107, 7.03, 21.975], [0.859, 7.034, 21.983], [7.322, 5.55, 19.595], [3.58, 0.034, 22.17], [2.059, 8.62, 19.477], [2.35, 0.186, 17.794], [2.115, 0.03, 23.568], [1.816, 5.556, 19.027], [5.93, 6.974, 19.883], [10.286, 3.552, 18.179], [10.301, 1.779, 20.134], [5.157, 1.778, 20.258], [0.812, 5.285, 23.935], [4.718, 7.032, 18.382], [8.503, 5.284, 23.986], [4.694, 5.28, 22.459], [3.671, 8.626, 18.041], [6.064, 1.784, 23.93], [4.785, 8.839, 20.317], [4.234, 5.431, 15.772], [8.965, 5.148, 18.342], [7.269, 8.592, 19.911], [8.833, 0.031, 22.177], [0.859, 0.03, 21.988], [6.108, 0.03, 21.977], [8.794, 9.002, 18.701], [9.944, 5.284, 22.462], [10.283, 10.412, 18.22], [9.114, 2.291, 14.392], [2.01, 9.268, 12.212], [10.344, 1.548, 16.3], [10.323, 5.722, 16.614], [2.008, 5.252, 16.675], [4.809, 8.687, 16.324], [4.881, 6.822, 12.944], [2.4, 3.225, 18.021], [4.952, 0.041, 18.21], [8.849, 7.198, 15.507], [3.784, 7.682, 14.656], [7.638, 9.291, 12.361], [7.829, 0.427, 18.979], [5.119, 1.437, 13.056], [6.036, 3.995, 16.069], [0.451, 3.704, 14.381], [4.779, 6.228, 10.282], [5.16, 2.048, 15.224], [9.638, 7.128, 18.659], [1.934, 5.88, 14.229], [6.39, 10.304, 15.848], [6.699, 7.692, 11.249], [2.372, 9.818, 14.764]]}, "structure_after_r2SCAN": {"cell_angstrom": [10.5, 10.5, 29.0], "elements": "O O O O Si O Si O O O O O Si O O Si Si Si O Si Si O O O Si O Si O O Si O O O Si O O O O O Si Si O O Si O O O O O Si Si O O O O O O Si Si O Si O O O Si Si O O Si O O Si O O Hf Hf O O O O O O O O O Hf Hf O Hf O Hf Hf Hf Hf O O Hf O Hf O O O O O O O O Hf Hf O Hf Hf Hf O O O Hf O O O O O O Hf O Hf O O O O O O Hf Hf O O O Hf O O O O Hf Hf O Th O O O Th O O O O Th Th Th O Th Th O O O O O Th O O", "tags": "101100001101111010111001000011101101111100010001011101000000111001010010112112121122211212111222212212111212222211222221211211111212212111122212111111111111111111111111", "positions_angstrom": [[4.354, 8.686, 9.363], [8.443, 6.073, 7.551], [7.671, 1.625, 16.185], [5.356, 10.008, 11.544], [9.724, 2.888, 8.032], [2.887, 0.908, 7.737], [4.263, 3.494, 6.704], [10.034, 6.24, 5.541], [0.941, 9.303, 9.736], [2.443, 7.233, 10.283], [4.219, 4.968, 6.038], [9.01, 6.193, 10.234], [3.513, 1.801, 8.946], [6.667, 5.066, 11.749], [2.208, 3.737, 12.31], [7.697, 0.242, 5.562], [1.646, 10.309, 13.278], [8.454, 5.959, 5.918], [8.905, 0.343, 11.333], [1.831, 2.331, 11.618], [5.764, 6.396, 11.504], [3.634, 6.554, 7.899], [2.22, 6.694, 5.735], [4.829, 9.912, 13.996], [1.938, 1.7, 6.65], [7.77, 4.581, 5.328], [6.352, 8.117, 5.822], [4.83, 7.526, 5.677], [7.444, 4.268, 9.393], [5.203, 9.921, 9.958], [8.388, 2.973, 11.48], [3.028, 2.708, 5.948], [8.92, 8.818, 8.764], [8.681, 5.269, 8.961], [8.655, 2.882, 6.845], [9.294, 1.867, 9.208], [0.156, 0.172, 13.754], [5.83, 2.677, 11.171], [0.257, 2.131, 11.476], [9.306, 1.778, 10.81], [7.491, 9.409, 8.205], [9.236, 10.458, 5.118], [0.541, 7.594, 7.636], [1.443, 8.317, 10.919], [6.641, 9.567, 5.09], [3.904, 3.24, 8.297], [10.012, 4.357, 8.667], [6.756, 9.886, 9.522], [6.643, 8.289, 7.404], [3.825, 7.138, 9.404], [7.004, 3.725, 10.915], [0.014, 5.087, 12.099], [7.672, 0.173, 7.196], [0.124, 7.671, 11.52], [0.144, 10.117, 7.403], [0.609, 8.67, 5.235], [5.844, 3.1, 6.534], [0.024, 8.908, 8.484], [0.727, 7.261, 6.035], [7.322, 1.73, 5.01], [9.652, 6.388, 11.713], [2.414, 1.158, 12.654], [2.563, 2.116, 10.215], [1.306, 0.767, 5.478], [0.179, 10.134, 5.773], [1.117, 4.623, 13.202], [0.671, 2.4, 7.451], [8.724, 6.906, 12.915], [3.73, 6.478, 6.302], [7.495, 7.1, 5.276], [4.68, 0.843, 9.445], [7.357, 3.101, 5.916], [10.009, 4.947, 20.037], [7.462, 5.413, 16.625], [7.183, 6.81, 23.256], [0.917, 3.297, 19.418], [7.57, 8.479, 16.856], [8.331, 1.56, 23.683], [4.736, 5.003, 20.106], [8.657, 3.312, 21.87], [7.716, 3.087, 18.534], [10.026, 8.733, 20.101], [3.081, 5.056, 23.681], [0.684, 3.307, 21.678], [0.644, 8.56, 23.636], [0.951, -0.195, 19.507], [8.952, 1.602, 17.773], [8.332, 8.558, 23.684], [6.016, 3.517, 19.538], [5.932, 3.312, 21.671], [0.694, 10.163, 16.011], [3.504, 1.58, 18.275], [0.595, 6.828, 19.577], [7.184, 3.31, 23.257], [3.087, 8.564, 23.68], [5.891, 8.562, 23.625], [4.523, 8.562, 22.15], [2.33, 7.37, 16.496], [9.775, 8.561, 22.161], [3.086, 1.561, 23.679], [7.492, 3.716, 14.334], [3.403, 3.31, 21.862], [7.348, 8.644, 14.333], [10.149, 8.575, 15.781], [2.202, 1.492, 19.8], [3.407, 6.811, 21.87], [4.972, 3.059, 17.887], [4.522, 1.562, 22.15], [7.186, -0.191, 23.257], [0.642, 1.562, 23.638], [9.774, 1.561, 22.162], [1.936, 3.309, 23.26], [5.922, 10.17, 19.587], [7.178, 0.747, 13.52], [8.656, 6.813, 21.865], [5.886, 5.061, 23.628], [1.936, 6.81, 23.261], [5.933, 6.809, 21.669], [0.685, 6.813, 21.676], [7.148, 5.339, 19.329], [3.406, -0.187, 21.863], [1.875, 8.399, 19.198], [2.166, -0.012, 17.589], [1.941, -0.19, 23.262], [1.624, 5.341, 18.746], [5.77, 6.752, 19.581], [10.126, 3.345, 17.893], [10.123, 1.566, 19.85], [4.972, 1.566, 19.973], [0.639, 5.065, 23.629], [4.547, 6.778, 18.101], [8.329, 5.063, 23.68], [4.52, 5.06, 22.152], [3.522, 8.388, 17.79], [5.89, 1.563, 23.624], [4.588, 8.627, 19.995], [4.0, 5.228, 15.493], [8.806, 4.945, 18.083], [7.08, 8.4, 19.663], [8.659, -0.19, 21.871], [0.685, -0.191, 21.681], [5.934, -0.19, 21.671], [8.612, 8.81, 18.468], [9.77, 5.064, 22.156], [10.099, 10.216, 17.956], [8.98, 2.175, 14.196], [2.065, 9.165, 12.163], [10.195, 1.382, 16.062], [10.122, 5.538, 16.404], [1.819, 5.038, 16.391], [4.686, 8.453, 16.107], [4.934, 6.754, 12.844], [2.234, 3.026, 17.744], [4.779, -0.143, 17.912], [8.661, 7.013, 15.321], [3.61, 7.552, 14.431], [7.617, 9.21, 12.226], [7.618, 0.223, 18.666], [5.023, 1.349, 12.894], [5.851, 3.897, 15.832], [0.45, 3.633, 14.296], [4.77, 6.129, 10.221], [4.994, 1.979, 15.046], [9.441, 6.935, 18.404], [1.779, 5.885, 13.978], [6.22, 10.144, 15.687], [6.697, 7.618, 11.057], [2.26, 9.743, 14.671]]}, "run_times": ["melt and quench of 2 cells with the learned potential PET-MAD, 64 runs (168 atoms): 2,776 to 5,001 s each on 4 vCPUs (AMD EPYC, Intel Xeon).", "r²SCAN relaxation, 127 runs (168 atoms): 162 to 802 s each on 16 vCPUs (AMD EPYC, Intel Xeon).", "HSE06 single point, 4 runs (168 atoms): 509 to 933 s each on 16 vCPUs (AMD EPYC, Intel Xeon)."]}